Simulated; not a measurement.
{"formula": "BaIn3Sn", "space_group": "Imm2", "property": "orbital make-up of the electronic states", "method": {"name": "r²SCAN, with Löwdin's projections of the states", "program": "our DFT code", "known_error": "In our tests on 61 crystals, our DFT code and VASP agreed within 0.05 eV on a centre and 1 point on a share nine times in ten, but another choice of orbitals often changes a share by 10 to 60% of itself, and typically moves a centre by 0.1 eV, or by 0.3 for an early metal's d and 0.7 for a metal's p."}, "notes": ["Our DFT code projects the states on free atoms' orbitals, made orthogonal by Löwdin's method, and our own script averages over energy, so counts and shares are approximate.", "A shell's centre is the mean energy of the middle 80% of its filled states, over all its element's atoms, and its marks are the means around their 10% and 90% points. Its count includes its share of the bonds, so a formally empty shell has one too.", "Energies are from the Fermi level, and states are counted down to −17 eV. A shell may have gaps between its marks, so its centre is a mean and needn't be a level. Weight in a distant band can pull a mark far out, and the centre too.", "Densities of states are of both spins, and are converged to about 5%, except beside narrow peaks and in dips. Those at the Fermi level are averaged over about 0.1 eV, so beside a steep edge they take in its tail.", "The rest of the states lies in shells that aren't named, such as most elements' outer s, or in no orbital, as between the atoms. Most metals' empty p shells aren't projected on, so their neighbours' counts and shares take in part of that weight.", "The empty d shell of Ba is projected on for the shares, and not for the counts.", "The d shell of Ba is wide enough to take in part of the neighbours' states, so its weight at the Fermi level can be too high.", "These states are calculated without spin–orbit coupling, which would split Ba 5p, In 5p and Sn 5p.", "The remaining notes are on the crystal's structure and ground state.", "r²SCAN puts grey tin, the reference for Sn, about 0.1 eV per atom too far below white tin, the metal (against the real difference in Mehl et al., arXiv:2010.07168). So a metal's formation energy can be about 0.1 eV too high for each Sn atom, as our fit to measured intermetallics also finds, with a wide scatter. That changes its energy above the hull only where elemental Sn is a competing phase."], "values": {"filled_shells": {"Ba 5p": {"electrons_per_atom": 6.0, "centre_eV": -14.7, "lower_mark_eV": -14.8, "upper_mark_eV": -14.6}, "In 5s": {"electrons_per_atom": 1.2, "centre_eV": -5.67, "lower_mark_eV": -8.9, "upper_mark_eV": -1.7}, "In 5p": {"electrons_per_atom": 2.2, "centre_eV": -3.19, "lower_mark_eV": -8.1, "upper_mark_eV": -0.7}, "Sn 5s": {"electrons_per_atom": 1.3, "centre_eV": -7.77, "lower_mark_eV": -9.4, "upper_mark_eV": -3.6}, "Sn 5p": {"electrons_per_atom": 2.9, "centre_eV": -2.97, "lower_mark_eV": -6.5, "upper_mark_eV": -1.0}}, "states_at_the_fermi_level_per_eV_per_atom": 0.25, "mean_states_per_eV_per_atom_in_ranges_from_the_fermi_level": {"−1.5 to 0 eV": 0.36, "−0.3 to 0 eV": 0.29, "0 to 0.3 eV": 0.3, "0 to 1.5 eV": 0.51}, "shares_at_the_fermi_level_percent": {"In 5p": 47, "In 5s": 18, "Ba 5d": 16, "Sn 5p": 12, "Sn 5s": 3, "the rest": 5}, "states_at_the_fermi_level_per_eV_per_atom_of_its_element": {"Ba 5d": 0.2, "In 5s": 0.072, "In 5p": 0.19, "Sn 5s": 0.031, "Sn 5p": 0.15}}, "structure": {"cell": {"a": 5.099, "b": 5.31, "c": 11.499}, "sites": [["Ba", "2a", 0, 0, 0], ["In", "2a", 0, 0, 0.3689], ["In", "2b", 0, 0.5, 0.2527], ["In", "2b", 0, 0.5, 0.7423], ["Sn", "2a", 0, 0, 0.6169]], "relaxed_in": "r²SCAN", "starting_structure": "a calculated one from the Alexandria database"}, "ground_state": {"method": "r²SCAN", "program": "our DFT code", "energy_above_hull_meV_per_atom": 15, "magnetic_order": "none"}, "notes_on_the_results": {"notes": ["Within 1.5 eV of the Fermi level the density of states, per eV and atom and averaged over about 0.1 eV, is highest (0.70) at +0.65 eV. Within 1.5 eV of the Fermi level it is lowest (0.25) at the Fermi level."]}, "run_times": {"this_property": ["Our DFT code, r²SCAN single point with density of states, 2 runs (5 atoms, 8×8×8 k-mesh, 14×14×14 k-mesh for the density of states): 24 to 31 s each on 16 vCPUs (AMD EPYC).", "Of these, the runs added for the analysis of the shells (methods run: r²SCAN) used 8.3 vCPU-minutes.", "Of these, the runs added for the analysis of the Fermi level (methods run: r²SCAN) used 6.4 vCPU-minutes.", "A calculation may also rest on runs that weren't added for it."]}}